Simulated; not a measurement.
{"formula": "Ti2Fe2Ni2GaAl", "space_group": "P-4m2", "property": "relaxed structure and formation energy", "method": {"name": "r²SCAN", "program": "dft", "known_error": "On magnetic metals in our tests, it missed measured formation enthalpies by 0.08 eV per atom and volumes by 2% on average. Its competing phases and elements may have used any of our builds. Put on one zero, their energies agreed within 0.13 meV per atom in nine of ten, but about one magnetic run in fifty ended in another state."}, "notes": ["A learned potential took the relaxation's first steps, and DFT finished it. No distortion of lower symmetry was looked for, except any that an order of spins or orbitals brings, so the crystal may be unstable against one.", "The hull is built from a list of measured and predicted phases of these elements, in the same method. Most of those were relaxed by a learned potential and then loosely by DFT, which in a few left the potential's cell as it was.", "In our tests the cohesive energies of 22 transition metals missed by 0.4 eV per atom on average, and a compound carries its elements' errors in proportion.", "The states at the Fermi level are averaged over about 0.1 eV.", "A label such as Ti1 counts that element's sites, in the structure's order.", "Our list of phases has no other structure of this formula, so none was compared.", "r²SCAN puts the magnetic metals Cr, Fe and Co too low in energy beside many of their compounds, so one that has been made can seem unstable, most of all where that element is among its competing phases. In our tests, the formation energies of CoSb, Co₂P, Zr₂Co, HfCo₂, FeGe, FeSi and Cr₃Si lay about 0.1 to 0.2 eV per atom above measured ones, but those of Pt's alloys with Cr or Fe (CrPt₃, FePt, FePt₃ and Fe₃Pt) lay about as far below.", "r²SCAN can give a metal moments that are too large, or that the real one lacks, and can choose the wrong order."], "structure": {"cell": {"a": 4.139, "c": 5.84}, "sites": [["Ti", "1a", 0, 0, 0], ["Ti", "1c", 0.5, 0.5, 0.5], ["Fe", "2g", 0, 0.5, 0.2501], ["Ni", "2g", 0, 0.5, 0.7479], ["Ga", "1b", 0.5, 0.5, 0], ["Al", "1d", 0, 0, 0.5]], "relaxed_in": "r²SCAN", "before_relaxation": {"source": "a calculated one from the Open Quantum Materials Database", "space_group": "P-4m2", "cell": {"a": 4.137, "c": 5.853}, "sites": [["Ti", "1a", 0, 0, 0], ["Ti", "1c", 0.5, 0.5, 0.5], ["Fe", "2g", 0, 0.5, 0.2507], ["Ni", "2g", 0, 0.5, 0.7493], ["Ga", "1b", 0.5, 0.5, 0], ["Al", "1d", 0, 0, 0.5]]}}, "values": {"formation_energy_eV_per_atom": -0.444, "energy_above_hull_meV_per_atom": 27, "cohesive_energy_eV_per_atom": 4.75, "band_gap_eV": 0.0, "states_at_fermi_level_per_eV_per_atom": 0.42, "unenhanced_sommerfeld_coefficient_mJ_per_K2_per_mol_of_atoms": 0.98, "density_g_per_cm3": 7.0, "volume_Å3_per_atom": 12.5, "magnetic_order": "antiferromagnetic", "kind_of_order_is_decided_in_this_method": true, "net_moment_μB_per_formula_unit": 0.0, "dimensions_of_bonding": 3, "is_polar": false, "nearest_neighbours_Å": {"Fe–Ga": 2.53, "Ni–Al": 2.53, "Ti–Fe": 2.53, "Ti–Ni": 2.53}, "neighbours": {"Ti1": "4 Fe at 2.53 Å, 4 Ni at 2.54 Å, 2 Al at 2.92 Å and 4 Ga at 2.93 Å", "Ti2": "4 Ni at 2.53 Å, 4 Fe at 2.53 Å, 2 Ga at 2.92 Å and 4 Al at 2.93 Å", "Fe": "4 Ti at 2.53 Å, 2 Al at 2.53 Å, 2 Ga at 2.53 Å and 6 Ni (1 at 2.91 and 5 at 2.93 Å)", "Ni": "4 Ti (2 at 2.53 and 2 at 2.54 Å), 2 Al at 2.53 Å, 2 Ga at 2.54 Å and 6 Fe (1 at 2.91 and 5 at 2.93 Å)", "Ga": "4 Fe at 2.53 Å, 4 Ni at 2.54 Å and 6 Ti (2 at 2.92 and 4 at 2.93 Å)", "Al": "4 Ni at 2.53 Å, 4 Fe at 2.53 Å and 6 Ti (2 at 2.92 and 4 at 2.93 Å)"}, "lowest_mixture_of_other_formulas": [{"formula": "Ti2Fe3Ga", "space_group": "P6_3/mmc", "share_of_atoms": 0.375, "formation_energy_eV_per_atom": -0.316, "structure_is_by_analogy": true}, {"formula": "Ni2TiAl", "space_group": "Fm-3m", "share_of_atoms": 0.25, "formation_energy_eV_per_atom": -0.636, "structure_is_from": "the Materials Project"}, {"formula": "TiNiGa", "space_group": "P-62m", "share_of_atoms": 0.188, "formation_energy_eV_per_atom": -0.58, "structure_is_from": "the Materials Project"}, {"formula": "NiAl", "space_group": "Pm-3m", "share_of_atoms": 0.125, "formation_energy_eV_per_atom": -0.676, "structure_is_from": "the Materials Project"}, {"formula": "Fe", "share_of_atoms": 0.062}], "energy_above_that_mixture_meV_per_atom": 27}, "notes_on_the_results": {"notes": ["The formation energy is relative to ω-Ti (lower in r²SCAN than its usual form), ferromagnetic bcc Fe, ferromagnetic fcc Ni, α-Ga and fcc Al."]}, "run_times": {"relaxation_and_ground_state": ["The learned potential PET-OMat, first guess at the structure, which DFT may not use (8 atoms): 11 s on 4 vCPUs (AMD EPYC).", "r²SCAN single point, 4 runs (8 atoms, spin-polarised): from 31 s (96 k-points) to 73 s (392 k-points, light settings) on 4 vCPUs (AMD EPYC), summing to 4.0 min.", "r²SCAN relaxation, 6 runs (spin-polarised): from 11 s (8 atoms, 392 k-points, 5 steps) to 28 s (16 atoms, 196 k-points, 6 steps) on 16 vCPUs (AMD EPYC), summing to 1.7 min.", "r²SCAN single point, 10 runs: from 10 s (8 atoms, 490 k-points, light settings) to 51 s (16 atoms, 196 k-points, spin-polarised, light settings) on 4 vCPUs (AMD EPYC), summing to 5.3 min.", "r²SCAN single point, 8 runs (spin-polarised): from 12 s (16 atoms, 256 k-points, light settings) to 47 s (32 atoms, 5×5×5 k-mesh, light settings) on 16 vCPUs (AMD EPYC), summing to 3.2 min.", "r²SCAN single point with band energies (8 atoms, 864 k-points, bands at 354 k-points, spin-polarised): 34 s on 16 vCPUs (AMD EPYC).", "Together these used 2.1 vCPU-hours."]}}